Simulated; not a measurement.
{"formula": "La5Zn2Sn", "space_group": "I4/mcm", "property": "Mössbauer parameters", "of": {"nucleus": "119Sn"}, "method": {"name": "r²SCAN", "program": "dft", "known_error": "These runs use the DFT code's usual PAW data, as the ground state did."}, "notes": ["The parameters are for atoms at rest. Velocities are for the γ ray of 23.87 keV. The splitting has the sign of eQVzz, for the excited level's tabulated quadrupole moment Q of −132 mb (Stone, IAEA, INDC(NDS)-0833, 2021).", "The hyperfine field rests on the calculated magnetic order, leaves out its orbital and dipolar parts, and isn't given as a value. At Sb in Pd₂MnSb it was 15% too large (Phys. Rev. C 13, OSTI 7362589).", "The isomer shift is against CaSnO₃ or SnO₂, from the density at the nucleus by a straight line that is fitted to the measured shifts of 27 sites. How well it ranks similar crystals hasn't been tested.", "Spin–orbit coupling is left out, which can move the gradients at and beside Sn. In our tests it moved some heavy elements' by next to nothing, and Bi's in Bi₂Se₃ by over half.", "The gradients are those of the magnetic state, whose order, uneven filling of the orbitals or slight distortion can give a site a gradient or an asymmetry that the structure's symmetry forbids.", "The remaining notes are on the crystal's structure and ground state.", "r²SCAN can give a metal moments that are too large, or that the real one lacks, and can choose the wrong order."], "caution": "The crystal's structure or ground state is in some doubt; see the notes after the results.", "values": {"sites": {"Sn": {"isomer_shift_mm_per_s": 1.85, "quadrupole_splitting_mm_per_s": 1.02, "Vzz_1e21_V_per_m2": -12.3, "asymmetry": 0, "Vzz_axis": "along c (towards a neighbouring La)", "contact_hyperfine_field_T": null}}}, "structure": {"cell": {"a": 8.633, "c": 13.302}, "sites": [["La", "4c", 0, 0, 0], ["La", "16l", 0.1572, 0.6572, 0.3547], ["Zn", "8h", 0.1377, 0.6377, 0], ["Sn", "4a", 0, 0, 0.25]], "relaxed_in": "r²SCAN", "starting_structure": "a measured one from the Crystallography Open Database"}, "ground_state": {"method": "r²SCAN", "program": "dft", "energy_above_hull_meV_per_atom": 11, "magnetic_order": "ferromagnetic"}, "notes_on_the_results": {"notes": ["At Sn the calculation gives a contact hyperfine field of +4.4 T, counted as positive along the crystal's net spin moment.", "By Löwdin's projections in the DFT code, Sn's valence shell holds 1.40 s and 3.19 p electrons, of which the p orbital along the axis of Vzz holds 1.13 electrons, and the two across it 1.03 each on average. These counts move charge from anions to cations, so they compare only between sites with like neighbours, and to about 0.03 electron. In our tests an imbalance of under 0.2 electron followed the gradient poorly. In a few test crystals an s electron was worth about +3.6 mm/s of shift, and a p electron −0.4.", "The remaining notes are on the crystal's structure and ground state.", "Its cell's c ends 7% shorter than in the measured structure from which it began, which is beyond the usual error."]}, "run_times": {"this_property": ["r²SCAN single point with electric field gradients (16 atoms, 432 k-points, spin-polarised): 5.1 min on 16 vCPUs (Intel Xeon).", "r²SCAN single point with electric field gradients on a coarser k-mesh as a check (16 atoms, 200 k-points, spin-polarised): 3.8 min on 4 vCPUs (Intel Xeon).", "r²SCAN single point, 2 runs (16 atoms, 200 k-points, spin-polarised): 66 to 70 s each on 16 vCPUs.", "Together these used 2.2 vCPU-hours."]}}